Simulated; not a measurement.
{"formula": "K2Cu5Te5", "space_group": "Cmcm", "property": "Bader charges", "method": {"name": "r²SCAN+rVV10, with Bader's analysis of the density", "program": "our DFT code", "known_error": "In our tests on over 100 crystals, our DFT code's and VASP's mean charges of an element differed by 0.01 e in the median, and by about 0.3 e at most, in perchlorates, where our DFT code's match a calculation with all the electrons."}, "notes": ["Sites are numbered by element in the order of the structure's list, and are given only where an element's atoms differ by 0.05 e or more.", "A Bader charge is not an oxidation state: in a salt it's usually smaller, and in an alloy it also counts how the atoms share the space.", "Our own script averages the atoms' charges, and gives any maximum of the density on a bond between two like atoms of a non-metal or metalloid to those atoms.", "Electrons between the atoms, as in an electride, count as an atom's unless the density has a maximum there.", "The values leave out spin–orbit coupling."], "structure": {"cell": {"a": 4.074, "b": 15.88, "c": 18.612}, "sites": [["K", "8f", 0, 0.0157, 0.1179], ["Cu", "4c", 0, 0.8223, 0.25], ["Cu", "8f", 0, 0.2253, 0.5439], ["Cu", "8f", 0, 0.2975, 0.1476], ["Te", "4c", 0, 0.4183, 0.25], ["Te", "8f", 0, 0.3069, 0.6666], ["Te", "8f", 0, 0.3715, 0.0218]], "relaxed_in": "r²SCAN+rVV10", "starting_structure": "a calculated one from the Materials Project"}, "values": {"mean_charges_e": {"K": 0.8, "Cu": 0.22, "Te": -0.53}, "charges_of_unlike_sites_e": {"Cu1": 0.18, "Cu2": 0.21, "Cu3": 0.24, "Te1": -0.69, "Te2": -0.37, "Te3": -0.62}, "mean_basin_volumes_Å3": {"K": 21.9, "Cu": 14.3, "Te": 37.2}}, "ground_state": {"method": "r²SCAN+rVV10", "program": "our DFT code", "energy_above_hull_meV_per_atom": 0, "magnetic_order": "none"}, "run_times": {"this_property": ["Our DFT code, r²SCAN+rVV10 single point with Bader charges (24 atoms, 160 k-points): 58 s on 16 vCPUs (AMD EPYC)."]}}